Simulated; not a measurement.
{"material": "amorphous Ga₀.₉Lu₀.₁O₁.₅ on 4H-SiC", "family": "amorphous insulators on GaN and silicon carbide", "design": {"channel": "4H-SiC", "host": "Ga", "guest": "Lu", "share": 0.1, "nitrogen": 0}, "what": "one periodic stack of amorphous Ga₀.₉Lu₀.₁O₁.₅ and 4H-SiC(0001), with two interfaces", "formula": "Ga40Lu4C120H24O78Si120", "method": "Quenched from the melt with the learned potential PET-MAD, and partly relaxed in r²SCAN with the channel's inner planes held. The barriers use this stack's line-up, HSE06 edges for the channel, and dielectric-dependent PBE0 edges for the vibrating glass. The channel is two mirrored halves, whose backs are capped with hydrogen and face each other across a gap.", "check_against_measurements": {"summary": "Barriers for holes were compared with 18 photoemission values from three groups, mostly of simple oxides on GaN. A change of insulator within one group's values was 0.63 eV off, against 1.03 eV for predicting no change, but among the metal oxides alone it was hardly better than predicting no change. Barriers for electrons failed the same check (1.6 eV off, no better than no change), and oxynitrides, the interface's own dipole and the other properties are unchecked.", "properties": {"barrier for holes": {"bar": "missed, with an error in a change of 0.63 eV, where 0.5 was allowed and predicting no change gives 1.03", "least_change_taken_as_resolved": "0.65 eV"}}, "failed": {"barrier for electrons": "an error in a change of 1.63 eV, against a bar of 0.50 and 1.60 for predicting no change"}}, "known_limit": "Against 12 measured cases on GaN and SiC, ten of this method's conduction edges were within about 0.8 eV, as often high as low. MgO's was about 3 eV too low, and that of an oxide of Al and Ti 1.5 eV too high. So a change in the barrier for electrons between insulators was no better than predicting none.", "caveats": ["By our own rule, a cell is partly crystallised if its cations' strongest Bragg peak is over half a perfect crystal's. Glassy ones have 0.15 to 0.4 of it, and some lie between.", "The hybrid's gaps of these glasses can miss those of real films by about 2 eV either way. Silica's is 9.9 eV against a measured 8.9 (Afanas'ev and Stesmans, 2000), and MgO's barriers on GaN are 2.3 eV for holes and 0.1 for electrons, against a measured 1.2 and 2.8 (Supardan and colleagues, 2019)."], "quench_ps": 13.8, "partly_crystallised": false, "strongest_bragg_peak_of_the_cations": 0.237, "barriers_ev": {"electrons": -0.802, "holes": 2.365}, "r2scan_gap_at_one_k_point_ev": 1.872, "largest_force_left_ev_angstrom": 0.093, "structure_from_learned_potential": {"lattice_angstrom": [[9.228, 5.328, 0.0], [-9.228, 5.328, 0.0], [0.0, 0.0, 45.226]], "sites_fractional": [["Si", 0.9958, 0.4998, 0.604], ["Si", 0.1662, 0.8353, 0.6055], ["Si", 0.9981, 0.0009, 0.6063], ["Si", 0.1664, 0.3382, 0.6067], ["Si", 0.3308, 0.6706, 0.6054], ["Si", 0.3334, 0.1698, 0.6069], ["Si", 0.497, 0.5051, 0.6059], ["Si", 0.6684, 0.8412, 0.6066], ["Si", 0.5004, 0.0076, 0.6049], ["Si", 0.6641, 0.3375, 0.6066], ["Si", 0.8323, 0.6661, 0.6075], ["Si", 0.8354, 0.1691, 0.6061], ["C", 0.1642, 0.6682, 0.5918], ["C", 0.3308, 0.0034, 0.5918], ["C", 0.1671, 0.1702, 0.5932], ["C", 0.3318, 0.5043, 0.592], ["C", 0.4988, 0.8365, 0.5922], ["C", 0.4979, 0.3367, 0.5927], ["C", 0.6664, 0.6709, 0.5934], ["C", 0.8335, 0.003, 0.5915], ["C", 0.6693, 0.173, 0.5924], ["C", 0.8302, 0.5003, 0.5916], ["C", 0.999, 0.8337, 0.5925], ["C", 0.0002, 0.3354, 0.5916], ["Si", 0.1663, 0.6671, 0.55], ["Si", 0.3324, 0.0008, 0.5502], ["Si", 0.1668, 0.1673, 0.5509], ["Si", 0.3331, 0.5007, 0.5503], ["Si", 0.5, 0.8337, 0.5505], ["Si", 0.4995, 0.3337, 0.5506], ["Si", 0.6669, 0.6676, 0.551], ["Si", 0.8332, 0.0003, 0.5503], ["Si", 0.6676, 0.1682, 0.5505], ["Si", 0.8323, 0.4997, 0.5502], ["Si", 0.9996, 0.8332, 0.5507], ["Si", 0.9999, 0.3332, 0.5502], ["C", 0.1667, 0.5, 0.5365], ["C", 0.3333, 0.8333, 0.5365], ["C", 0.1667, 1.0, 0.5365], ["C", 0.3333, 0.3333, 0.5365], ["C", 0.5, 0.6667, 0.5365], ["C", 0.5, 0.1667, 0.5365], ["C", 0.6667, 0.5, 0.5365], ["C", 0.8333, 0.8333, 0.5365], ["C", 0.6667, 1.0, 0.5365], ["C", 0.8333, 0.3333, 0.5365], ["C", 0.0, 0.6667, 0.5365], ["C", 0.0, 0.1667, 0.5365], ["Si", 0.1667, 0.5, 0.4946], ["Si", 0.3333, 0.8333, 0.4946], ["Si", 0.1667, 1.0, 0.4946], ["Si", 0.3333, 0.3333, 0.4946], ["Si", 0.5, 0.6667, 0.4946], ["Si", 0.5, 0.1667, 0.4946], ["Si", 0.6667, 0.5, 0.4946], ["Si", 0.8333, 0.8333, 0.4946], ["Si", 0.6667, 1.0, 0.4946], ["Si", 0.8333, 0.3333, 0.4946], ["Si", 0.0, 0.6667, 0.4946], ["Si", 0.0, 0.1667, 0.4946], ["C", 0.1667, 0.6667, 0.4806], ["C", 0.3333, 0.0, 0.4806], ["C", 0.1667, 0.1667, 0.4806], ["C", 0.3333, 0.5, 0.4806], ["C", 0.5, 0.8333, 0.4806], ["C", 0.5, 0.3333, 0.4806], ["C", 0.6667, 0.6667, 0.4806], ["C", 0.8333, 0.0, 0.4806], ["C", 0.6667, 0.1667, 0.4806], ["C", 0.8333, 0.5, 0.4806], ["C", 0.0, 0.8333, 0.4806], ["C", 0.0, 0.3333, 0.4806], ["Si", 0.1667, 0.6667, 0.4389], ["Si", 0.3333, 0.0, 0.4389], ["Si", 0.1667, 0.1667, 0.4389], ["Si", 0.3333, 0.5, 0.4389], ["Si", 0.5, 0.8333, 0.4389], ["Si", 0.5, 0.3333, 0.4389], ["Si", 0.6667, 0.6667, 0.4389], ["Si", 0.8333, 0.0, 0.4389], ["Si", 0.6667, 0.1667, 0.4389], ["Si", 0.8333, 0.5, 0.4389], ["Si", 0.0, 0.8333, 0.4389], ["Si", 0.0, 0.3333, 0.4389], ["C", 1.0, 0.5, 0.4251], ["C", 0.1667, 0.8333, 0.4251], ["C", 0.0, 0.0, 0.4251], ["C", 0.1667, 0.3333, 0.4251], ["C", 0.3333, 0.6667, 0.4251], ["C", 0.3333, 0.1667, 0.4251], ["C", 0.5, 0.5, 0.4251], ["C", 0.6667, 0.8333, 0.4251], ["C", 0.5, 1.0, 0.4251], ["C", 0.6667, 0.3333, 0.4251], ["C", 0.8333, 0.6667, 0.4251], ["C", 0.8333, 0.1667, 0.4251], ["Si", 1.0, 0.5, 0.3832], ["Si", 0.1667, 0.8333, 0.3832], ["Si", 0.0, 0.0, 0.3832], ["Si", 0.1667, 0.3333, 0.3832], ["Si", 0.3333, 0.6667, 0.3832], ["Si", 0.3333, 0.1667, 0.3832], ["Si", 0.5, 0.5, 0.3832], ["Si", 0.6667, 0.8333, 0.3832], ["Si", 0.5, 1.0, 0.3832], ["Si", 0.6667, 0.3333, 0.3832], ["Si", 0.8333, 0.6667, 0.3832], ["Si", 0.8333, 0.1667, 0.3832], ["C", 0.1667, 0.6667, 0.3693], ["C", 0.3333, 0.0, 0.3693], ["C", 0.1667, 0.1667, 0.3693], ["C", 0.3333, 0.5, 0.3693], ["C", 0.5, 0.8333, 0.3693], ["C", 0.5, 0.3333, 0.3693], ["C", 0.6667, 0.6667, 0.3693], ["C", 0.8333, 0.0, 0.3693], ["C", 0.6667, 0.1667, 0.3693], ["C", 0.8333, 0.5, 0.3693], ["C", 0.0, 0.8333, 0.3693], ["C", 0.0, 0.3333, 0.3693], ["H", 0.1667, 0.6667, 0.3456], ["H", 0.3333, 0.0, 0.3456], ["H", 0.1667, 0.1667, 0.3456], ["H", 0.3333, 0.5, 0.3456], ["H", 0.5, 0.8333, 0.3456], ["H", 0.5, 0.3333, 0.3456], ["H", 0.6667, 0.6667, 0.3456], ["H", 0.8333, 0.0, 0.3456], ["H", 0.6667, 0.1667, 0.3456], ["H", 0.8333, 0.5, 0.3456], ["H", 0.0, 0.8333, 0.3456], ["H", 0.0, 0.3333, 0.3456], ["Si", 0.0008, 0.5006, 0.9989], ["Si", 0.1679, 0.8367, 0.0007], ["Si", 0.9985, 0.0011, 0.0021], ["Si", 0.1608, 0.3333, 0.0002], ["Si", 0.3352, 0.6676, 0.0001], ["Si", 0.3345, 0.1684, 0.001], ["Si", 0.4987, 0.4996, 0.0006], ["Si", 0.6688, 0.8332, 0.9989], ["Si", 0.4996, 0.9986, 0.9992], ["Si", 0.6646, 0.3342, 0.0], ["Si", 0.8325, 0.6672, 0.9989], ["Si", 0.83, 0.1685, 0.0022], ["C", 0.1674, 0.6686, 0.0135], ["C", 0.3357, 0.002, 0.014], ["C", 0.167, 0.1684, 0.0139], ["C", 0.3305, 0.4985, 0.0137], ["C", 0.5023, 0.8343, 0.0132], ["C", 0.4991, 0.3338, 0.0145], ["C", 0.6662, 0.6668, 0.0137], ["C", 0.8322, 0.001, 0.0143], ["C", 0.6629, 0.166, 0.014], ["C", 0.8337, 0.5009, 0.0128], ["C", 0.9996, 0.8342, 0.0139], ["C", 0.9974, 0.334, 0.0148], ["Si", 0.1666, 0.6669, 0.0554], ["Si", 0.3342, 0.0003, 0.0558], ["Si", 0.167, 0.1673, 0.0559], ["Si", 0.3327, 0.4997, 0.0556], ["Si", 0.5005, 0.8335, 0.0553], ["Si", 0.5, 0.3334, 0.0559], ["Si", 0.6666, 0.6668, 0.0554], ["Si", 0.8328, 0.9997, 0.056], ["Si", 0.6656, 0.1664, 0.0558], ["Si", 0.8336, 0.5003, 0.055], ["Si", 0.9997, 0.833, 0.0557], ["Si", 0.9997, 0.3338, 0.056], ["C", 0.1667, 0.5, 0.0695], ["C", 0.3333, 0.8333, 0.0695], ["C", 0.1667, 1.0, 0.0695], ["C", 0.3333, 0.3333, 0.0695], ["C", 0.5, 0.6667, 0.0695], ["C", 0.5, 0.1667, 0.0695], ["C", 0.6667, 0.5, 0.0695], ["C", 0.8333, 0.8333, 0.0695], ["C", 0.6667, 1.0, 0.0695], ["C", 0.8333, 0.3333, 0.0695], ["C", 0.0, 0.6667, 0.0695], ["C", 0.0, 0.1667, 0.0695], ["Si", 0.1667, 0.5, 0.1113], ["Si", 0.3333, 0.8333, 0.1113], ["Si", 0.1667, 1.0, 0.1113], ["Si", 0.3333, 0.3333, 0.1113], ["Si", 0.5, 0.6667, 0.1113], ["Si", 0.5, 0.1667, 0.1113], ["Si", 0.6667, 0.5, 0.1113], ["Si", 0.8333, 0.8333, 0.1113], ["Si", 0.6667, 1.0, 0.1113], ["Si", 0.8333, 0.3333, 0.1113], ["Si", 0.0, 0.6667, 0.1113], ["Si", 0.0, 0.1667, 0.1113], ["C", 0.1667, 0.6667, 0.1253], ["C", 0.3333, 0.0, 0.1253], ["C", 0.1667, 0.1667, 0.1253], ["C", 0.3333, 0.5, 0.1253], ["C", 0.5, 0.8333, 0.1253], ["C", 0.5, 0.3333, 0.1253], ["C", 0.6667, 0.6667, 0.1253], ["C", 0.8333, 0.0, 0.1253], ["C", 0.6667, 0.1667, 0.1253], ["C", 0.8333, 0.5, 0.1253], ["C", 0.0, 0.8333, 0.1253], ["C", 0.0, 0.3333, 0.1253], ["Si", 0.1667, 0.6667, 0.167], ["Si", 0.3333, 0.0, 0.167], ["Si", 0.1667, 0.1667, 0.167], ["Si", 0.3333, 0.5, 0.167], ["Si", 0.5, 0.8333, 0.167], ["Si", 0.5, 0.3333, 0.167], ["Si", 0.6667, 0.6667, 0.167], ["Si", 0.8333, 0.0, 0.167], ["Si", 0.6667, 0.1667, 0.167], ["Si", 0.8333, 0.5, 0.167], ["Si", 0.0, 0.8333, 0.167], ["Si", 0.0, 0.3333, 0.167], ["C", 1.0, 0.5, 0.1808], ["C", 0.1667, 0.8333, 0.1808], ["C", 0.0, 0.0, 0.1808], ["C", 0.1667, 0.3333, 0.1808], ["C", 0.3333, 0.6667, 0.1808], ["C", 0.3333, 0.1667, 0.1808], ["C", 0.5, 0.5, 0.1808], ["C", 0.6667, 0.8333, 0.1808], ["C", 0.5, 1.0, 0.1808], ["C", 0.6667, 0.3333, 0.1808], ["C", 0.8333, 0.6667, 0.1808], ["C", 0.8333, 0.1667, 0.1808], ["Si", 1.0, 0.5, 0.2227], ["Si", 0.1667, 0.8333, 0.2227], ["Si", 0.0, 0.0, 0.2227], ["Si", 0.1667, 0.3333, 0.2227], ["Si", 0.3333, 0.6667, 0.2227], ["Si", 0.3333, 0.1667, 0.2227], ["Si", 0.5, 0.5, 0.2227], ["Si", 0.6667, 0.8333, 0.2227], ["Si", 0.5, 1.0, 0.2227], ["Si", 0.6667, 0.3333, 0.2227], ["Si", 0.8333, 0.6667, 0.2227], ["Si", 0.8333, 0.1667, 0.2227], ["C", 0.1667, 0.6667, 0.2366], ["C", 0.3333, 0.0, 0.2366], ["C", 0.1667, 0.1667, 0.2366], ["C", 0.3333, 0.5, 0.2366], ["C", 0.5, 0.8333, 0.2366], ["C", 0.5, 0.3333, 0.2366], ["C", 0.6667, 0.6667, 0.2366], ["C", 0.8333, 0.0, 0.2366], ["C", 0.6667, 0.1667, 0.2366], ["C", 0.8333, 0.5, 0.2366], ["C", 0.0, 0.8333, 0.2366], ["C", 0.0, 0.3333, 0.2366], ["H", 0.1667, 0.6667, 0.2603], ["H", 0.3333, 0.0, 0.2603], ["H", 0.1667, 0.1667, 0.2603], ["H", 0.3333, 0.5, 0.2603], ["H", 0.5, 0.8333, 0.2603], ["H", 0.5, 0.3333, 0.2603], ["H", 0.6667, 0.6667, 0.2603], ["H", 0.8333, 0.0, 0.2603], ["H", 0.6667, 0.1667, 0.2603], ["H", 0.8333, 0.5, 0.2603], ["H", 0.0, 0.8333, 0.2603], ["H", 0.0, 0.3333, 0.2603], ["O", 0.6818, 0.8586, 0.7468], ["Lu", 0.4896, 0.8693, 0.6684], ["O", 0.6269, 0.6508, 0.9117], ["O", 0.3869, 0.6962, 0.8535], ["O", 0.824, 0.168, 0.9654], ["O", 0.9818, 0.678, 0.8017], ["Ga", 0.7821, 0.2864, 0.7245], ["O", 0.2763, 0.4828, 0.914], ["O", 0.0207, 0.0389, 0.8595], ["O", 0.9998, 0.0116, 0.965], ["Ga", 0.6903, 0.1459, 0.8233], ["O", 0.1132, 0.1549, 0.918], ["Ga", 0.0202, 0.1783, 0.7274], ["O", 0.4594, 0.6834, 0.794], ["O", 0.6931, 0.8592, 0.865], ["Ga", 0.6513, 0.7812, 0.7082], ["Ga", 0.2505, 0.0013, 0.6672], ["O", 0.6736, 0.8659, 0.6425], ["Ga", 0.1577, 0.0289, 0.9424], ["Ga", 0.6718, 0.6749, 0.8715], ["Ga", 0.4553, 0.5268, 0.9291], ["O", 0.2318, 0.3295, 0.8576], ["O", 0.2988, 0.8413, 0.8068], ["O", 0.1614, 0.5054, 0.6858], ["O", 0.2054, 0.0735, 0.8058], ["O", 0.9909, 0.4972, 0.6409], ["O", 0.1685, 0.3564, 0.6427], ["O", 0.8235, 0.835, 0.6907], ["O", 0.8886, 0.7024, 0.7388], ["Ga", 0.6838, 0.3435, 0.7878], ["O", 0.1921, 0.6813, 0.9175], ["O", 0.6646, 0.1331, 0.862], ["O", 0.3461, 0.1734, 0.6443], ["O", 0.8408, 0.6821, 0.8589], ["Lu", 0.0638, 0.375, 0.783], ["O", 0.0005, 0.1737, 0.8048], ["Ga", 0.978, 0.1634, 0.9437], ["Ga", 0.316, 0.512, 0.8359], ["Ga", 0.7764, 0.7709, 0.9387], ["O", 0.6725, 0.9692, 0.6961], ["O", 0.3315, 0.166, 0.9636], ["O", 0.8541, 0.3595, 0.6885], ["Ga", 0.8585, 0.994, 0.8838], ["O", 0.5387, 0.5899, 0.8403], ["Ga", 0.62, 0.9849, 0.7352], ["O", 0.4709, 0.6712, 0.6929], ["O", 0.4264, 0.8783, 0.7462], ["O", 0.3388, 0.6645, 0.964], ["Ga", 0.4939, 0.0722, 0.8801], ["Ga", 0.9979, 0.3291, 0.6676], ["O", 0.6602, 0.4964, 0.8], ["Ga", 0.9766, 0.8132, 0.7022], ["Ga", 0.1339, 0.6766, 0.8234], ["Ga", 0.3525, 0.0339, 0.8175], ["O", 0.4373, 0.9, 0.902], ["O", 0.3459, 0.1703, 0.7444], ["Ga", 0.1745, 0.5343, 0.9425], ["O", 0.8311, 0.6489, 0.6427], ["Ga", 0.3112, 0.8679, 0.9351], ["O", 0.6533, 0.9729, 0.8076], ["O", 0.5937, 0.1407, 0.7322], ["Ga", 0.3284, 0.5038, 0.6711], ["Ga", 0.5024, 0.2744, 0.939], ["O", 0.1853, 0.3289, 0.7445], ["Ga", 0.3436, 0.7484, 0.7759], ["Ga", 0.5869, 0.7943, 0.8278], ["Ga", 0.498, 0.5232, 0.7909], ["Ga", 0.3559, 0.3441, 0.7314], ["Ga", 0.5087, 0.3678, 0.6654], ["O", 0.6523, 0.3221, 0.9643], ["O", 0.1431, 0.5103, 0.8224], ["O", 0.8542, 0.1718, 0.6421], ["Lu", 0.0686, 0.8776, 0.8773], ["O", 0.8357, 0.6764, 0.9632], ["O", 0.2253, 0.9649, 0.9132], ["O", 0.1323, 0.9907, 0.6968], ["O", 0.8254, 0.3131, 0.8038], ["Lu", 0.8314, 0.9789, 0.7825], ["O", 0.8251, 0.0957, 0.9145], ["Ga", 0.6701, 0.102, 0.9363], ["O", 0.4979, 0.4856, 0.9649], ["O", 0.0024, 0.026, 0.7504], ["O", 0.6565, 0.3531, 0.6434], ["O", 0.3086, 0.3963, 0.8027], ["O", 0.8826, 0.2142, 0.747], ["O", 0.573, 0.1795, 0.9154], ["O", 0.5359, 0.1679, 0.8039], ["O", 0.5258, 0.4963, 0.7492], ["O", 0.4776, 0.4976, 0.6424], ["O", 0.1781, 0.8312, 0.6425], ["O", 0.3609, 0.9502, 0.6918], ["Ga", 0.1727, 0.0539, 0.7648], ["O", 0.001, 0.6608, 0.6886], ["Ga", 0.7059, 0.5333, 0.733], ["O", 0.4984, 0.9929, 0.9617], ["Ga", 0.3672, 0.0084, 0.7304], ["O", 0.1787, 0.8618, 0.9647], ["O", 0.9041, 0.8738, 0.9089], ["O", 0.0113, 0.4965, 0.9633], ["O", 0.3374, 0.0448, 0.8577], ["O", 0.1486, 0.6101, 0.7653], ["Ga", 0.1385, 0.648, 0.6651], ["Ga", 0.0403, 0.7031, 0.7611], ["Ga", 0.8525, 0.9995, 0.6654], ["O", 0.3216, 0.6732, 0.6425], ["O", 0.7654, 0.415, 0.7507], ["O", 0.1377, 0.3286, 0.9637], ["O", 0.7652, 0.795, 0.8074], ["O", 0.9775, 0.167, 0.6891], ["O", 0.1831, 0.8927, 0.7529], ["Ga", 0.1349, 0.1759, 0.8297], ["O", 0.6673, 0.4767, 0.6938], ["O", 0.4305, 0.3498, 0.9113], ["Ga", 0.2476, 0.3059, 0.8966], ["O", 0.6819, 0.8386, 0.9628], ["Ga", 0.8264, 0.5064, 0.6682], ["Ga", 0.8132, 0.6611, 0.8183], ["Ga", 0.2923, 0.7349, 0.8816], ["O", 0.3646, 0.3608, 0.691], ["O", 0.1381, 0.7344, 0.8614], ["O", 0.4989, 0.022, 0.6399], ["O", 0.9937, 0.9955, 0.6418]]}, "structure_after_r2scan": {"lattice_angstrom": [[9.228, 5.328, 0.0], [-9.228, 5.328, 0.0], [0.0, 0.0, 45.226]], "sites_fractional": [["Si", 0.9973, 0.4971, 0.6039], ["Si", 0.1675, 0.8326, 0.6055], ["Si", 0.9995, 0.9981, 0.6062], ["Si", 0.168, 0.3352, 0.6065], ["Si", 0.3323, 0.668, 0.6053], ["Si", 0.3347, 0.1665, 0.6068], ["Si", 0.4985, 0.5017, 0.6059], ["Si", 0.6703, 0.8385, 0.6064], ["Si", 0.5017, 0.0045, 0.605], ["Si", 0.6658, 0.3344, 0.6063], ["Si", 0.8341, 0.6632, 0.6076], ["Si", 0.8371, 0.1664, 0.606], ["C", 0.1654, 0.6657, 0.5919], ["C", 0.3322, 0.0007, 0.5918], ["C", 0.1684, 0.1676, 0.5932], ["C", 0.3336, 0.502, 0.5921], ["C", 0.5003, 0.8341, 0.5923], ["C", 0.4993, 0.334, 0.5927], ["C", 0.6678, 0.6681, 0.5936], ["C", 0.835, 0.0007, 0.5914], ["C", 0.6704, 0.1701, 0.5924], ["C", 0.8319, 0.498, 0.5916], ["C", 0.0003, 0.8314, 0.5926], ["C", 0.0016, 0.3332, 0.5917], ["Si", 0.1664, 0.6666, 0.55], ["Si", 0.3325, 0.0003, 0.5503], ["Si", 0.1671, 0.1668, 0.5509], ["Si", 0.3334, 0.5004, 0.5503], ["Si", 0.5002, 0.8332, 0.5505], ["Si", 0.4996, 0.3332, 0.5506], ["Si", 0.6671, 0.6671, 0.551], ["Si", 0.8335, 1.0, 0.5503], ["Si", 0.6679, 0.1677, 0.5505], ["Si", 0.8326, 0.4993, 0.5502], ["Si", 0.9998, 0.8327, 0.5507], ["Si", 0.0, 0.3328, 0.5502], ["C", 0.1667, 0.5, 0.5365], ["C", 0.3333, 0.8333, 0.5365], ["C", 0.1667, 1.0, 0.5365], ["C", 0.3333, 0.3333, 0.5365], ["C", 0.5, 0.6667, 0.5365], ["C", 0.5, 0.1667, 0.5365], ["C", 0.6667, 0.5, 0.5365], ["C", 0.8333, 0.8333, 0.5365], ["C", 0.6667, 1.0, 0.5365], ["C", 0.8333, 0.3333, 0.5365], ["C", 0.0, 0.6667, 0.5365], ["C", 0.0, 0.1667, 0.5365], ["Si", 0.1667, 0.5, 0.4946], ["Si", 0.3333, 0.8333, 0.4946], ["Si", 0.1667, 1.0, 0.4946], ["Si", 0.3333, 0.3333, 0.4946], ["Si", 0.5, 0.6667, 0.4946], ["Si", 0.5, 0.1667, 0.4946], ["Si", 0.6667, 0.5, 0.4946], ["Si", 0.8333, 0.8333, 0.4946], ["Si", 0.6667, 1.0, 0.4946], ["Si", 0.8333, 0.3333, 0.4946], ["Si", 0.0, 0.6667, 0.4946], ["Si", 0.0, 0.1667, 0.4946], ["C", 0.1667, 0.6667, 0.4806], ["C", 0.3333, 0.0, 0.4806], ["C", 0.1667, 0.1667, 0.4806], ["C", 0.3333, 0.5, 0.4806], ["C", 0.5, 0.8333, 0.4806], ["C", 0.5, 0.3333, 0.4806], ["C", 0.6667, 0.6667, 0.4806], ["C", 0.8333, 0.0, 0.4806], ["C", 0.6667, 0.1667, 0.4806], ["C", 0.8333, 0.5, 0.4806], ["C", 0.0, 0.8333, 0.4806], ["C", 0.0, 0.3333, 0.4806], ["Si", 0.1667, 0.6667, 0.4389], ["Si", 0.3333, 0.0, 0.4389], ["Si", 0.1667, 0.1667, 0.4389], ["Si", 0.3333, 0.5, 0.4389], ["Si", 0.5, 0.8333, 0.4389], ["Si", 0.5, 0.3333, 0.4389], ["Si", 0.6667, 0.6667, 0.4389], ["Si", 0.8333, 0.0, 0.4389], ["Si", 0.6667, 0.1667, 0.4389], ["Si", 0.8333, 0.5, 0.4389], ["Si", 0.0, 0.8333, 0.4389], ["Si", 0.0, 0.3333, 0.4389], ["C", 1.0, 0.5, 0.4251], ["C", 0.1667, 0.8333, 0.4251], ["C", 0.0, 0.0, 0.4251], ["C", 0.1667, 0.3333, 0.4251], ["C", 0.3333, 0.6667, 0.4251], ["C", 0.3333, 0.1667, 0.4251], ["C", 0.5, 0.5, 0.4251], ["C", 0.6667, 0.8333, 0.4251], ["C", 0.5, 1.0, 0.4251], ["C", 0.6667, 0.3333, 0.4251], ["C", 0.8333, 0.6667, 0.4251], ["C", 0.8333, 0.1667, 0.4251], ["Si", 1.0, 0.5, 0.3832], ["Si", 0.1667, 0.8333, 0.3832], ["Si", 0.0, 0.0, 0.3832], ["Si", 0.1667, 0.3333, 0.3832], ["Si", 0.3333, 0.6667, 0.3832], ["Si", 0.3333, 0.1667, 0.3832], ["Si", 0.5, 0.5, 0.3832], ["Si", 0.6667, 0.8333, 0.3832], ["Si", 0.5, 1.0, 0.3832], ["Si", 0.6667, 0.3333, 0.3832], ["Si", 0.8333, 0.6667, 0.3832], ["Si", 0.8333, 0.1667, 0.3832], ["C", 0.1667, 0.6667, 0.3693], ["C", 0.3333, 0.0, 0.3693], ["C", 0.1667, 0.1667, 0.3693], ["C", 0.3333, 0.5, 0.3693], ["C", 0.5, 0.8333, 0.3693], ["C", 0.5, 0.3333, 0.3693], ["C", 0.6667, 0.6667, 0.3693], ["C", 0.8333, 0.0, 0.3693], ["C", 0.6667, 0.1667, 0.3693], ["C", 0.8333, 0.5, 0.3693], ["C", 0.0, 0.8333, 0.3693], ["C", 0.0, 0.3333, 0.3693], ["H", 0.1667, 0.6667, 0.3456], ["H", 0.3333, 0.0, 0.3456], ["H", 0.1667, 0.1667, 0.3456], ["H", 0.3333, 0.5, 0.3456], ["H", 0.5, 0.8333, 0.3456], ["H", 0.5, 0.3333, 0.3456], ["H", 0.6667, 0.6667, 0.3456], ["H", 0.8333, 0.0, 0.3456], ["H", 0.6667, 0.1667, 0.3456], ["H", 0.8333, 0.5, 0.3456], ["H", 0.0, 0.8333, 0.3456], ["H", 0.0, 0.3333, 0.3456], ["Si", 0.0002, 0.4985, 0.9988], ["Si", 0.1667, 0.8334, 0.001], ["Si", 0.9985, 0.9981, 0.002], ["Si", 0.1605, 0.3312, 0.9999], ["Si", 0.3332, 0.6679, 1.0], ["Si", 0.3346, 0.1661, 0.0006], ["Si", 0.4982, 0.4988, 0.0004], ["Si", 0.6683, 0.8312, 0.9985], ["Si", 0.4997, 0.9967, 0.9993], ["Si", 0.6644, 0.3331, 0.9994], ["Si", 0.832, 0.6649, 0.999], ["Si", 0.8303, 0.1664, 0.0015], ["C", 0.1661, 0.6665, 0.0138], ["C", 0.3352, 0.9999, 0.0139], ["C", 0.167, 0.1667, 0.0135], ["C", 0.3297, 0.4984, 0.0131], ["C", 0.5019, 0.8324, 0.0131], ["C", 0.4987, 0.3326, 0.0141], ["C", 0.6659, 0.6656, 0.0136], ["C", 0.8321, 0.9992, 0.014], ["C", 0.6636, 0.1651, 0.0135], ["C", 0.8331, 0.4988, 0.0127], ["C", 0.9991, 0.832, 0.014], ["C", 0.9971, 0.3317, 0.0145], ["Si", 0.1663, 0.6664, 0.0555], ["Si", 0.3343, 0.0001, 0.0557], ["Si", 0.1671, 0.1671, 0.0557], ["Si", 0.3323, 0.4996, 0.0553], ["Si", 0.5005, 0.833, 0.0553], ["Si", 0.4999, 0.3331, 0.0557], ["Si", 0.6665, 0.6666, 0.0553], ["Si", 0.8327, 0.9994, 0.0558], ["Si", 0.6658, 0.1663, 0.0555], ["Si", 0.8334, 0.4998, 0.055], ["Si", 0.9996, 0.8326, 0.0558], ["Si", 0.9995, 0.3332, 0.0558], ["C", 0.1667, 0.5, 0.0695], ["C", 0.3333, 0.8333, 0.0695], ["C", 0.1667, 1.0, 0.0695], ["C", 0.3333, 0.3333, 0.0695], ["C", 0.5, 0.6667, 0.0695], ["C", 0.5, 0.1667, 0.0695], ["C", 0.6667, 0.5, 0.0695], ["C", 0.8333, 0.8333, 0.0695], ["C", 0.6667, 1.0, 0.0695], ["C", 0.8333, 0.3333, 0.0695], ["C", 0.0, 0.6667, 0.0695], ["C", 0.0, 0.1667, 0.0695], ["Si", 0.1667, 0.5, 0.1113], ["Si", 0.3333, 0.8333, 0.1113], ["Si", 0.1667, 1.0, 0.1113], ["Si", 0.3333, 0.3333, 0.1113], ["Si", 0.5, 0.6667, 0.1113], ["Si", 0.5, 0.1667, 0.1113], ["Si", 0.6667, 0.5, 0.1113], ["Si", 0.8333, 0.8333, 0.1113], ["Si", 0.6667, 1.0, 0.1113], ["Si", 0.8333, 0.3333, 0.1113], ["Si", 0.0, 0.6667, 0.1113], ["Si", 0.0, 0.1667, 0.1113], ["C", 0.1667, 0.6667, 0.1253], ["C", 0.3333, 0.0, 0.1253], ["C", 0.1667, 0.1667, 0.1253], ["C", 0.3333, 0.5, 0.1253], ["C", 0.5, 0.8333, 0.1253], ["C", 0.5, 0.3333, 0.1253], ["C", 0.6667, 0.6667, 0.1253], ["C", 0.8333, 0.0, 0.1253], ["C", 0.6667, 0.1667, 0.1253], ["C", 0.8333, 0.5, 0.1253], ["C", 0.0, 0.8333, 0.1253], ["C", 0.0, 0.3333, 0.1253], ["Si", 0.1667, 0.6667, 0.167], ["Si", 0.3333, 0.0, 0.167], ["Si", 0.1667, 0.1667, 0.167], ["Si", 0.3333, 0.5, 0.167], ["Si", 0.5, 0.8333, 0.167], ["Si", 0.5, 0.3333, 0.167], ["Si", 0.6667, 0.6667, 0.167], ["Si", 0.8333, 0.0, 0.167], ["Si", 0.6667, 0.1667, 0.167], ["Si", 0.8333, 0.5, 0.167], ["Si", 0.0, 0.8333, 0.167], ["Si", 0.0, 0.3333, 0.167], ["C", 1.0, 0.5, 0.1808], ["C", 0.1667, 0.8333, 0.1808], ["C", 0.0, 0.0, 0.1808], ["C", 0.1667, 0.3333, 0.1808], ["C", 0.3333, 0.6667, 0.1808], ["C", 0.3333, 0.1667, 0.1808], ["C", 0.5, 0.5, 0.1808], ["C", 0.6667, 0.8333, 0.1808], ["C", 0.5, 1.0, 0.1808], ["C", 0.6667, 0.3333, 0.1808], ["C", 0.8333, 0.6667, 0.1808], ["C", 0.8333, 0.1667, 0.1808], ["Si", 1.0, 0.5, 0.2227], ["Si", 0.1667, 0.8333, 0.2227], ["Si", 0.0, 0.0, 0.2227], ["Si", 0.1667, 0.3333, 0.2227], ["Si", 0.3333, 0.6667, 0.2227], ["Si", 0.3333, 0.1667, 0.2227], ["Si", 0.5, 0.5, 0.2227], ["Si", 0.6667, 0.8333, 0.2227], ["Si", 0.5, 1.0, 0.2227], ["Si", 0.6667, 0.3333, 0.2227], ["Si", 0.8333, 0.6667, 0.2227], ["Si", 0.8333, 0.1667, 0.2227], ["C", 0.1667, 0.6667, 0.2366], ["C", 0.3333, 0.0, 0.2366], ["C", 0.1667, 0.1667, 0.2366], ["C", 0.3333, 0.5, 0.2366], ["C", 0.5, 0.8333, 0.2366], ["C", 0.5, 0.3333, 0.2366], ["C", 0.6667, 0.6667, 0.2366], ["C", 0.8333, 0.0, 0.2366], ["C", 0.6667, 0.1667, 0.2366], ["C", 0.8333, 0.5, 0.2366], ["C", 0.0, 0.8333, 0.2366], ["C", 0.0, 0.3333, 0.2366], ["H", 0.1667, 0.6667, 0.2603], ["H", 0.3333, 0.0, 0.2603], ["H", 0.1667, 0.1667, 0.2603], ["H", 0.3333, 0.5, 0.2603], ["H", 0.5, 0.8333, 0.2603], ["H", 0.5, 0.3333, 0.2603], ["H", 0.6667, 0.6667, 0.2603], ["H", 0.8333, 0.0, 0.2603], ["H", 0.6667, 0.1667, 0.2603], ["H", 0.8333, 0.5, 0.2603], ["H", 0.0, 0.8333, 0.2603], ["H", 0.0, 0.3333, 0.2603], ["O", 0.6895, 0.8425, 0.7466], ["Lu", 0.4941, 0.8632, 0.6683], ["O", 0.6306, 0.6395, 0.911], ["O", 0.3919, 0.675, 0.854], ["O", 0.8263, 0.1613, 0.9645], ["O", 0.9926, 0.6645, 0.8016], ["Ga", 0.7896, 0.2709, 0.7243], ["O", 0.2811, 0.4694, 0.9138], ["O", 0.0273, 0.0191, 0.8595], ["O", 0.0013, 0.0038, 0.9648], ["Ga", 0.6951, 0.1245, 0.8228], ["O", 0.1164, 0.1418, 0.9181], ["Ga", 0.0285, 0.1627, 0.7268], ["O", 0.4664, 0.6653, 0.7939], ["O", 0.7029, 0.8415, 0.8638], ["Ga", 0.6563, 0.7684, 0.7075], ["Ga", 0.256, 0.9954, 0.6672], ["O", 0.6766, 0.8619, 0.6425], ["Ga", 0.1589, 0.0124, 0.9427], ["Ga", 0.6797, 0.6575, 0.8712], ["Ga", 0.4605, 0.5097, 0.9277], ["O", 0.2374, 0.3115, 0.8576], ["O", 0.3094, 0.8243, 0.8066], ["O", 0.1662, 0.4981, 0.6857], ["O", 0.2143, 0.0564, 0.8059], ["O", 0.9935, 0.4925, 0.641], ["O", 0.1714, 0.3513, 0.6427], ["O", 0.8302, 0.826, 0.6907], ["O", 0.8977, 0.6892, 0.7391], ["Ga", 0.6907, 0.3226, 0.7874], ["O", 0.1851, 0.6593, 0.9162], ["O", 0.6658, 0.105, 0.8614], ["O", 0.3492, 0.1679, 0.6444], ["O", 0.8485, 0.6647, 0.8589], ["Lu", 0.0659, 0.3548, 0.7829], ["O", 0.0093, 0.1549, 0.8049], ["Ga", 0.9803, 0.1515, 0.9434], ["Ga", 0.3218, 0.4926, 0.8358], ["Ga", 0.7743, 0.7627, 0.9389], ["O", 0.6779, 0.9576, 0.6966], ["O", 0.3319, 0.1584, 0.9631], ["O", 0.8582, 0.3494, 0.6885], ["Ga", 0.8646, 0.9769, 0.8836], ["O", 0.5463, 0.5713, 0.84], ["Ga", 0.6281, 0.9703, 0.7361], ["O", 0.476, 0.6621, 0.6923], ["O", 0.4329, 0.8606, 0.7456], ["O", 0.3304, 0.672, 0.9634], ["Ga", 0.4982, 0.0489, 0.8806], ["Ga", 0.0024, 0.3214, 0.6675], ["O", 0.6684, 0.4743, 0.8007], ["Ga", 0.9829, 0.8043, 0.7024], ["Ga", 0.144, 0.6598, 0.8229], ["Ga", 0.36, 0.015, 0.8178], ["O", 0.4383, 0.8775, 0.9032], ["O", 0.3554, 0.1594, 0.7442], ["Ga", 0.173, 0.519, 0.9427], ["O", 0.8337, 0.6428, 0.6428], ["Ga", 0.3065, 0.8405, 0.9363], ["O", 0.6625, 0.9535, 0.8068], ["O", 0.6012, 0.1261, 0.7332], ["Ga", 0.3323, 0.4949, 0.6711], ["Ga", 0.503, 0.25, 0.9382], ["O", 0.1916, 0.3139, 0.7445], ["Ga", 0.3525, 0.7312, 0.7755], ["Ga", 0.5937, 0.7753, 0.8272], ["Ga", 0.5092, 0.5061, 0.7918], ["Ga", 0.365, 0.3343, 0.7317], ["Ga", 0.513, 0.3608, 0.6651], ["O", 0.6526, 0.323, 0.9637], ["O", 0.1499, 0.4918, 0.8219], ["O", 0.8581, 0.1674, 0.6421], ["Lu", 0.0725, 0.8559, 0.8781], ["O", 0.8356, 0.672, 0.9634], ["O", 0.2305, 0.9498, 0.9136], ["O", 0.1368, 0.9825, 0.697], ["O", 0.8319, 0.2911, 0.8032], ["Lu", 0.8404, 0.9577, 0.7823], ["O", 0.8273, 0.0763, 0.9141], ["Ga", 0.6701, 0.0767, 0.9364], ["O", 0.497, 0.4898, 0.9649], ["O", 0.0129, 0.0124, 0.7502], ["O", 0.6605, 0.3482, 0.6432], ["O", 0.3188, 0.379, 0.8027], ["O", 0.8885, 0.1961, 0.7465], ["O", 0.5804, 0.1614, 0.915], ["O", 0.5425, 0.1466, 0.8032], ["O", 0.5365, 0.4828, 0.7497], ["O", 0.4791, 0.49, 0.6426], ["O", 0.1804, 0.8268, 0.6426], ["O", 0.3664, 0.9441, 0.6919], ["Ga", 0.184, 0.0433, 0.7649], ["O", 0.0061, 0.6527, 0.6884], ["Ga", 0.7159, 0.5194, 0.7332], ["O", 0.499, 0.9874, 0.962], ["Ga", 0.3768, 0.9958, 0.7309], ["O", 0.1759, 0.8516, 0.9647], ["O", 0.9065, 0.8577, 0.909], ["O", 0.0127, 0.494, 0.9633], ["O", 0.3452, 0.027, 0.8578], ["O", 0.1562, 0.5951, 0.7653], ["Ga", 0.144, 0.6414, 0.6648], ["Ga", 0.0506, 0.691, 0.761], ["Ga", 0.8551, 0.9921, 0.6653], ["O", 0.324, 0.6694, 0.6426], ["O", 0.7737, 0.3994, 0.7507], ["O", 0.1375, 0.3244, 0.963], ["O", 0.7701, 0.77, 0.8062], ["O", 0.9824, 0.1585, 0.6889], ["O", 0.193, 0.881, 0.7531], ["Ga", 0.1427, 0.1565, 0.8301], ["O", 0.6734, 0.4681, 0.694], ["O", 0.4357, 0.3332, 0.9111], ["Ga", 0.252, 0.291, 0.8968], ["O", 0.6816, 0.8371, 0.9621], ["Ga", 0.8312, 0.499, 0.6677], ["Ga", 0.8222, 0.6405, 0.8184], ["Ga", 0.2961, 0.7137, 0.8819], ["O", 0.371, 0.353, 0.6914], ["O", 0.1477, 0.72, 0.8606], ["O", 0.5, 0.0145, 0.64], ["O", 0.9956, 0.9907, 0.6416]]}, "definitions": "The barrier for holes is the channel's valence edge less the insulator's, and that for electrons is the insulator's conduction edge less the channel's. By our own rule, the glass's valence edge passes over one filled level for every 20 anions, which in oxides usually puts it 0.2 to 0.7 eV under the highest, and with nitrogen can put it further. Its conduction edge passes over up to as many empty levels that are spread over fewer than ten atoms.", "run_times": ["r²SCAN and HSE06 on the channel's crystal (8 atoms): 8 s on 16 vCPUs (Intel Xeon).", "melt, quench and vibrations of the glass with PET-MAD, 6 runs (120 atoms): 2,137 to 2,236 s each on 4 vCPUs (AMD EPYC).", "r²SCAN relaxation of the glass in the DFT code, 6 runs (120 atoms): 237 to 424 s each on 16 vCPUs (AMD EPYC, Intel Xeon).", "levels of the glass in the DFT code, once with HSE06 and twice with dielectric-dependent PBE0, 6 runs (120 atoms): 476 to 861 s each on 16 vCPUs (AMD EPYC, Intel Xeon).", "melt and quench of the insulator on the channel with PET-MAD, 10 runs (290 atoms): 1,416 to 2,298 s each on 16 vCPUs (AMD EPYC).", "r²SCAN relaxation of the stack in the DFT code, 10 runs (386 atoms): 205 to 427 s each on 16 vCPUs (Intel Xeon)."]}